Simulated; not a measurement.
{"step": "CH* + O* → OH* + C*", "face": "Rh(111)", "about": "Part of a network of reactions for the thermal atomic layer deposition of Rh on itself. The slab was cut from the crystal at rev-vdW-DF2's lattice (a = 3.811 Å), and is 6.6 Å thick, with its lowest 50% of atoms held. In rev-vdW-DF2's tests of this slab with Cl, CO and an adatom, a finer k-mesh than the energies' moved an energy of adsorption by up to 0.01 eV (0.6%), a wider cell (where the site was the same) by 0.04 eV (2.1%), and more held layers by 0.06 eV (3.0%), where the percentages are of those energies' mean size. The clean slab has no moment in rev-vdW-DF2, but r²SCAN+rVV10 has a magnetic state that is 3 meV an atom lower, which isn't used.", "method": "Plane-wave PAW DFT in our DFT code. rev-vdW-DF2 made the structures and vibrations, from starts that learned potentials proposed, and r²SCAN+rVV10, optB88-vdW and RPBE are single points on those structures. optB88-vdW is close kin to rev-vdW-DF2, so their agreement shows little, and RPBE has no dispersion, so it binds large fragments too weakly. A star marks what is adsorbed. Each fragment is alone in its cell on a clean face, where a film that grows is crowded and rough. Energies are electronic, with no zero-point energy unless they say so. The slab is Rh64, with its lowest 32 atoms held, in a cell of 1.01 nm² by 22.5 Å, with a dipole correction. Its k-mesh is 2×2 shifted for structures and 3×3 shifted for energies, which are extrapolated from a Gaussian smearing of 0.2 eV. Each energy had a search for lower electronic states. rev-vdW-DF2's also tested for a magnet, and the other methods have spin only where it found one. Wavenumbers are with the slab held still, so by the reduced mass the stretch of a bond to one of its atoms is too low, by up to about half where that atom is much the lighter. Reactants and products are each at their lowest found, and apart, from runs that aren't among those timed here. Atoms count as bonded within 1.22 times the sum of their covalent radii plus 0.1 Å, and hollows of different stacking aren't told apart.", "search": "The learned potential PET-MAD began 18 scans and 40 guesses with the bonds half made, and refined the lowest, which it also tried at 24 other places. Another learned potential climbed from 32 copies of the lowest tops. DFT tried 3 of the lowest paths, and a lower one may exist. Moves between sites and conformers are taken to be faster than the step. One calculator jumped between all these structures, which is the likely cause of any warning on its trajectory's energy.", "known_errors": ["Against 15 barriers of small molecules on Ru, Rh, Ir and NiAl, derived from measurements (three are those of functionals that match molecular beams, one of them RPBE), the mean absolute error was 0.41 eV (46% of the mean size) in rev-vdW-DF2, 0.50 (55%) in r²SCAN+rVV10, 0.35 (39%) in optB88-vdW and 0.16 (18%) in RPBE. On average rev-vdW-DF2 put the 7 from the gas 0.56 eV (77%) too low, the 5 splittings on the surface 0.29 eV (31%) too low and the 3 recombinations 0.28 eV (22%) too high. In rev-vdW-DF2, 29 differences between them of over 0.2 eV (0.87 on average) were 58% off, and 86% had the right sign. So rev-vdW-DF2 missed our pass mark (0.2 eV and 25%, with differences under 50% off and 85% right in sign). RPBE met it. Trends between faces are barely tested. No measured case had a halogen, a precursor or a large ligand, or was on Mo or a silicide.", "A random 162 steps were searched again on PET-MAD alone, about three times as hard and from another seed. In rev-vdW-DF2 its top was over 0.1 eV lower (about 14% of a typical barrier) in 24, and that much higher in 11. Only 10 of the lower ones were converged saddles that lead to the products, and those were at most 0.5 eV lower.", "As a test of the program alone, VASP made r²SCAN+rVV10 single points on the same structures for 1099 steps of smaller fragments without spin. Its barriers differed from our DFT code's by a mean 0.004 eV (0.6% of their mean size), and by at most 0.03."], "outcome": "The top is a saddle that was converged on DFT's forces, with a negative curvature along its mode. DFT relaxations from its two sides gave the structures before and after it. Those could stop at 0.05 eV/Å, so either may be a shelf and no true minimum.", "top_above_the_reactants_eV": {"rev-vdW-DF2": 1.85, "r²SCAN+rVV10": 1.93, "optB88-vdW": 1.91, "RPBE": 1.89, "range": "0.08 eV, 4% of their mean size (0.08 eV without RPBE)"}, "reaction_energy_eV": {"rev-vdW-DF2": 0.57, "r²SCAN+rVV10": 0.45, "optB88-vdW": 0.61, "RPBE": 0.67, "range": "0.22 eV, 38% of their mean size (0.16 eV without RPBE)", "signs": "agree"}, "rates": {"about": "By transition-state theory, at kT/h over the highest in free energy of the top and the two sides, with no tunnelling, diffusion or count of equivalent paths. Where two fragments meet, a constant is per site, and is to be multiplied by both coverages. The adsorbate's atoms vibrate harmonically on a rigid slab, with imaginary modes and those under 50 cm⁻¹ raised to that, which understates the entropy of what is loosely bound.", "°C": [200, 300, 400], "forward": {"rev-vdW-DF2_zero_point_change_to_the_top_eV": -0.13, "rev-vdW-DF2_prefactor_over_the_top_at_300_°C_per_s": "1.4e+13", "log10_rate_constant_per_s": {"rev-vdW-DF2": [-5.3, -2.0, 0.3], "r²SCAN+rVV10": [-6.1, -2.7, -0.3], "optB88-vdW": [-5.9, -2.5, -0.1], "RPBE": [-5.7, -2.4, 0.0], "range": [0.8, 0.7, 0.6], "range_without_RPBE": [0.8, 0.7, 0.6]}}, "backward": {"rev-vdW-DF2_zero_point_change_to_the_top_eV": -0.13, "rev-vdW-DF2_prefactor_over_the_top_at_300_°C_per_s": "5.4e+12", "log10_rate_constant_per_s": {"rev-vdW-DF2": [0.5, 2.6, 4.1], "r²SCAN+rVV10": [-1.6, 0.9, 2.7], "optB88-vdW": [0.2, 2.4, 3.9], "RPBE": [1.1, 3.1, 4.6], "range": [2.7, 2.2, 1.9], "range_without_RPBE": [2.1, 1.7, 1.4]}}}, "in_rev-vdW-DF2": {"apart": {"CH*": "C to 3 Rh", "O*": "O to 3 Rh", "C*": "C to 3 Rh", "OH*": "O to 3 Rh"}, "along_the_path": {"before": {"eV_against_the_top_on_the_structures_mesh": -1.63, "parting_C1–H2_Å": 1.1, "forming_H2–O3_Å": 3.09, "bonded": "C to 3 Rh; O to 3 Rh"}, "top": {"eV_against_the_top_on_the_structures_mesh": 0.0, "parting_C1–H2_Å": 1.35, "forming_H2–O3_Å": 1.33, "bonded": "C to 3 Rh; O to 2 Rh"}, "after": {"eV_against_the_top_on_the_structures_mesh": -0.9, "parting_C1–H2_Å": 2.49, "forming_H2–O3_Å": 0.98, "bonded": "C to 3 Rh; O to 2 Rh"}}, "at_the_top": {"bonds_to_the_slab_Å": {"C1–Rh(s)": [1.92, 1.93, 2.02], "O3–Rh(s)": [1.99, 2.12]}, "own_bonds_Å": {"C1–H2": 1.35}, "bader_charge_e": -0.92, "bader_charges_e": {"C1": -0.51, "H2": 0.39, "O3": -0.8}, "work_function_eV": {"clean": 5.43, "with_it": 5.58}, "d_band_centre_of_the_bonded_atoms_when_clean_eV": -1.77, "largest_move_of_a_slab_atom_Å": 0.12, "wavenumbers_cm-1": "1653i 218 273 434 466 518 580 907 1422", "structure_Å": "C1 0.00 0.00 1.14; H2 1.11 0.22 1.88; O3 2.40 0.19 1.57; Rh(s) -1.38 -0.87 0.12; Rh(s) 1.43 -0.91 0.04; Rh(s) -0.03 1.57 0.04; Rh(s) 2.71 1.49 0.10"}}, "run_times": ["a search for a fragment's poses with the learned potential PET-MAD (66 atoms): 58 s on 16 vCPUs (AMD EPYC).", "a search for a step's saddles with the learned potential PET-MAD (67 atoms): 990 s on 16 vCPUs (AMD EPYC).", "rev-vdW-DF2 search for a saddle and its ends in our DFT code, with the learned potential PET-MAD choosing the steps, 2 runs (67 atoms): 319 to 370 s each on 16 vCPUs (AMD EPYC).", "rev-vdW-DF2 relaxation of a slab in our DFT code (64 atoms): 27 s on 16 vCPUs (AMD EPYC).", "rev-vdW-DF2 single point on a slab in our DFT code, with a search for lower electronic states, 3 runs (64 to 67 atoms): 21 to 254 s each on 16 vCPUs (AMD EPYC).", "r²SCAN+rVV10 single point on a slab in our DFT code, with a search for lower electronic states, 2 runs (64 to 67 atoms): 103 to 126 s each on 16 vCPUs (AMD EPYC).", "optB88-vdW single point on a slab in our DFT code, with a search for lower electronic states, 2 runs (64 to 67 atoms): 43 to 67 s each on 16 vCPUs (AMD EPYC).", "RPBE single point on a slab in our DFT code, with a search for lower electronic states, 2 runs (64 to 67 atoms): 26 to 41 s each on 16 vCPUs (AMD EPYC).", "searches for saddles and their ends with a learned potential, and not DFT (67 atoms): 11 s on one shared H100.", "rev-vdW-DF2 force constants of an adsorbate by finite differences in our DFT code (67 atoms): 227 s on 16 vCPUs (AMD EPYC)."]}